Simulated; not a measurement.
{"formula": "MnRuSn4", "space_group": "I4/mcm", "property": "plasma frequency and Fermi velocity", "method": {"name": "r²SCAN", "program": "The DFT code and BoltzTraP2 26.3.1", "known_error": "In our tests on 28 metals, its plasma frequencies missed the measured ones by 13% in the median and were mostly too high, most of all in the magnets Fe and FeSn, at 1.7 and 2.6 times the measured."}, "notes": ["BoltzTraP2 interpolated the bands from 6618 irreducible k-points. The sums over the Fermi surface are at 300 K, without spin–orbit coupling. The plasma frequency is Drude's, unscreened. All electrons are taken to have one mean free path λ, which isn't calculated. Correlations that make electrons heavier are left out.", "These are the figures of the magnetic order that is given, and can change much with that order.", "The remaining notes are on the crystal's structure and ground state.", "r²SCAN can give a metal moments that are too large, or that the real one lacks, and can choose the wrong order."], "structure": {"cell": {"a": 6.666, "c": 11.219}, "sites": [["Mn", "4c", 0, 0, 0], ["Ru", "4a", 0, 0, 0.25], ["Sn", "16l", 0.1565, 0.6565, 0.1361]], "relaxed_in": "r²SCAN", "starting_structure": "a calculated one from the Alexandria database"}, "values": {"plasma_frequency_eV": 1.59, "rms_fermi_velocity_1e5_m_per_s": 4.18, "resistivity_times_mean_free_path_1e-16_ohm_m2": 96.6, "lowest_plasma_frequency_eV": 1.39, "highest_plasma_frequency_eV": 1.93, "resistivity_times_mean_free_path_along_best_axis_1e-16_ohm_m2": 67.5, "resistivity_times_mean_free_path_along_worst_axis_1e-16_ohm_m2": 123}, "ground_state": {"method": "r²SCAN", "program": "dft", "energy_above_hull_meV_per_atom": 0, "magnetic_order": "antiferromagnetic"}, "notes_on_the_results": {"notes": ["The plasma frequency is 1.39 eV in the ab plane and 1.93 along c, with a root mean square of 1.59. On their own k-mesh, these sums have 0.11 states per eV and atom at the Fermi level.", "The resistivity times λ is 123 × 10⁻¹⁶ Ω m² in the ab plane and 67.5 along c, with a harmonic mean of 96.6."]}, "run_times": {"this_property": ["r²SCAN single point with band energies, 24 runs (12 atoms, 432 k-points, spin-polarised): from 24 s (bands at 52 k-points) to 2.0 min (bands at 662 k-points) on 16 vCPUs, summing to 28 min.", "BoltzTraP2, band interpolation and Boltzmann transport, 5 runs (12 atoms): from 5 s (14 bands, 333 irreducible k-points) to 22 s (14 bands, 2,374 irreducible k-points) on 4 vCPUs (AMD EPYC), summing to 48 s.", "BoltzTraP2, band interpolation and Boltzmann transport (12 atoms, 14 bands, 6,618 irreducible k-points): 2.6 min on 32 vCPUs (Intel Xeon).", "Together these used 8.9 vCPU-hours."]}}